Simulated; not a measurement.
{"series": "Capture at the levels of Cu_Si in α-quartz SiO₂", "what_changes": "the charge", "about": "These values are gathered from the members' own records, and the series may have further members that aren't given here. A pair of members is compared in the methods that have both. The methods disagree on it if two put it in opposite orders, each by more than any stated margin, and it's otherwise too close to tell if one is within that margin. Signs are counted likewise. A percentage is null where the mean size is within the margin. Agreement between methods doesn't show that they're right.", "quantities": [{"quantity": "the level above the valence band, in eV", "methods_and_checks": ["DFT, in supercells of 120 to 224 sites, with the screened hybrid HSE06, r²SCAN with 1/ε∞ of exact exchange (DD-r²SCAN), the middle-range hybrid HISS and plain r²SCAN. Each has its own band edges and its own curves, along the line between the two charges' minima. A small v is a vacancy. HSE06's levels passed their lab check, missing 55 measured ones, mostly in Si, Ge and GaN, by 0.13 eV on average (10% of the gap), while HISS's and r²SCAN's failed it. HSE06's differences within a host missed by 0.14 eV, nearly their own mean size, its only three in oxides were about 0.4 eV too shallow, and no gate oxide or silicon nitride was checked."], "members": [{"member": "(+1/0)", "note": "Its own record has further notes. It's outside the gap in r²SCAN.", "HSE06": 0.68, "HISS": 1.63}, {"member": "(0/-1)", "note": "Its own record has further notes.", "HSE06": 1.96, "DD-r²SCAN": 3.39, "HISS": 2.26, "r²SCAN": 1.64}, {"member": "(-1/-2)", "note": "Its own record has further notes.", "HSE06": 4.37, "DD-r²SCAN": 5.81, "HISS": 4.76, "r²SCAN": 4.05}], "agreement": {"margin": 0.03, "all methods": {"on_each_member's_sign": {"agree": 3, "disagree": 0}, "on_each_pair's_order": {"agree": 3, "disagree": 0}}, "HISS against HSE06": {"on_each_member's_sign": {"agree": 3, "disagree": 0}, "on_each_pair's_order": {"agree": 3, "disagree": 0}, "mean_difference": 0.547, "mean_absolute_difference_as_percent_of_the_mean_size": 23.4, "mean_absolute_difference_in_changes_between_members_as_percent_of_their_mean_size": 17.6}, "DD-r²SCAN against HSE06": {"on_each_member's_sign": {"agree": 2, "disagree": 0}, "on_each_pair's_order": {"disagree": 0}, "mean_difference": 1.43, "mean_absolute_difference_as_percent_of_the_mean_size": 45.3, "mean_absolute_difference_in_changes_between_members_as_percent_of_their_mean_size": 0.4}, "r²SCAN against HSE06": {"on_each_member's_sign": {"agree": 2, "disagree": 0}, "on_each_pair's_order": {"disagree": 0}, "mean_difference": -0.32, "mean_absolute_difference_as_percent_of_the_mean_size": 10.1, "mean_absolute_difference_in_changes_between_members_as_percent_of_their_mean_size": 0.0}}}, {"quantity": "the mean of the two charges' relaxation energies, in eV", "methods_and_checks": ["DFT, in supercells of 120 to 224 sites, with the screened hybrid HSE06, r²SCAN with 1/ε∞ of exact exchange (DD-r²SCAN), the middle-range hybrid HISS and plain r²SCAN. Each has its own band edges and its own curves, along the line between the two charges' minima. A small v is a vacancy. These missed their lab check: 20 in HSE06, mostly in GaN, were too large by 0.17 eV on average (53% of their mean), as an offset and not a factor, though changes within a host were good to 28%."], "members": [{"member": "(+1/0)", "note": "Its own record has further notes.", "HSE06": 1.13, "HISS": 1.28}, {"member": "(0/-1)", "note": "Its own record has further notes.", "HSE06": 0.93, "DD-r²SCAN": 1.6, "r²SCAN": 0.85}, {"member": "(-1/-2)", "note": "Its own record has further notes.", "HSE06": 1.05, "DD-r²SCAN": 1.22, "HISS": 1.14, "r²SCAN": 0.96}]}, {"quantity": "the classical barrier to capturing a hole, in eV, where the level is in the gap and the curves give one under 2.5", "methods_and_checks": ["DFT, in supercells of 120 to 224 sites, with the screened hybrid HSE06, r²SCAN with 1/ε∞ of exact exchange (DD-r²SCAN), the middle-range hybrid HISS and plain r²SCAN. Each has its own band edges and its own curves, along the line between the two charges' minima. A small v is a vacancy. These missed their lab check: half of 16 in HSE06 were 0.12 to 2.3 eV where the measured activation energy is under 0.09, so a high one doesn't show that the real capture is slow."], "members": [{"member": "(+1/0)", "note": "Its own record has further notes. HSE06's and HISS's rest on an extended curve.", "HSE06": 0.06, "HISS": 0.0}, {"member": "(0/-1)", "note": "Its own record has further notes. HSE06's, DD-r²SCAN's and HISS's rest on an extended curve."}, {"member": "(-1/-2)", "note": "Its own record has further notes. HSE06's is over 2.5."}]}]}